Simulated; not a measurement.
{"formula": "Bi2O3", "space_group": "P6_3mc", "property": "Bader charges", "method": {"name": "r²SCAN, with Bader's analysis of the density", "program": "our DFT code", "known_error": "In our tests on over 100 crystals, our DFT code's and VASP's mean charges of an element differed by 0.01 e in the median, and by about 0.3 e at most, in perchlorates, where our DFT code's match a calculation with all the electrons."}, "notes": ["Sites are numbered by element in the order of the structure's list, and are given only where an element's atoms differ by 0.05 e or more.", "A Bader charge is not an oxidation state: in a salt it's usually smaller, and in an alloy it also counts how the atoms share the space.", "Our own script averages the atoms' charges, and gives any maximum of the density on a bond between two like atoms of a non-metal or metalloid to those atoms.", "The values leave out spin–orbit coupling.", "The remaining notes are on the crystal's structure and ground state.", "A real form can lie above another if it is made at high pressure or temperature. DFT can also misrank two forms, as r²SCAN puts rutile above anatase, and hcp Co above bcc.", "The gap in r²SCAN is typically 20 to 30% too narrow, by our tests.", "With spin–orbit coupling a gap in r²SCAN is usually too narrow, so it needn't be nearer the real one than the gap without."], "structure": {"cell": {"a": 7.692, "c": 5.952}, "sites": [["Bi", "2b", "1/3", "2/3", 0], ["Bi", "6c", 0.1748, 0.8252, 0.504], ["O", "6c", 0.1267, 0.8733, 0.1125], ["O", "6c", 0.4608, 0.5392, 0.7832]], "relaxed_in": "r²SCAN", "starting_structure": "a calculated one from the Materials Project"}, "values": {"mean_charges_e": {"Bi": 1.88, "O": -1.25}, "charges_of_unlike_sites_e": {"Bi1": 1.81, "Bi2": 1.9}, "mean_basin_volumes_Å3": {"Bi": 18.1, "O": 13.4}}, "ground_state": {"method": "r²SCAN", "program": "our DFT code", "energy_above_hull_meV_per_atom": 52, "magnetic_order": "none"}, "notes_on_the_results": {"notes": ["The remaining notes are on the crystal's structure and ground state.", "The crystal lies 52 meV per atom above another structure of this formula, a measured one (COD 1526458) in space group P2_1/c."]}, "run_times": {"this_property": ["Our DFT code, r²SCAN single point with Bader charges (20 atoms, 175 k-points): 23 s on 4 vCPUs (AMD EPYC)."]}}